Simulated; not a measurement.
{"formula": "Mn(SeO3)2", "space_group": "P2_1/c", "property": "magnetic ground state among collinear orders", "method": {"name": "r²SCAN+U (U = 1.7 eV on Mn)", "program": "dft", "known_error": "On oxides and halides with a U in our tests, it told rightly whether a magnet has a net moment or is an antiferromagnet in 158 of 184, missed measured ordered moments by 0.3 μB on average, and gave an order to 10 of 11 that really have none."}, "notes": ["The moments are spins alone, and a site's is that within a sphere whose radius is about 0.4 of its atom's shortest bond.", "In our tests on oxides, the gap in r²SCAN with a U missed measured ones by 0.5 eV on average, and was about as often too wide as too narrow."], "caution": "Some of these results are doubtful; see the notes after them.", "structure": {"cell": {"a": 5.076, "b": 6.805, "c": 8.816, "beta": 124.25}, "sites": [["Mn", "2a", 0, 0, 0], ["Se", "4e", 0.3132, 0.1735, 0.7993], ["O", "4e", 0.1948, 0.086, 0.2452], ["O", "4e", 0.2863, 0.7175, 0.5857], ["O", "4e", 0.2923, 0.1605, 0.9882]], "relaxed_in": "r²SCAN+U (U = 1.7 eV on Mn)", "starting_structure": "a calculated one from the Materials Project"}, "values": {"magnetic_order": "ferromagnetic", "kind_of_order_is_decided_in_this_method": true, "net_moment_μB_per_formula_unit": 3.0, "magnetisation_T": 0.28, "site_moments_μB": {"Mn": 2.62}, "list_of_orders": [{"order": "parallel spins", "energy_meV_per_magnetic_atom": 0}, {"order": "spins opposed in half of the Mn–Mn pairs at 5.08 Å, half at 5.57 Å and none at 6.80 Å", "energy_meV_per_magnetic_atom": 1.3}, {"order": "spins opposed in all of the Mn–Mn pairs at 5.08 Å, all at 5.57 Å and none at 6.80 Å", "energy_meV_per_magnetic_atom": 2.7}, {"order": "spins opposed in none of the Mn–Mn pairs at 5.08 Å, half at 5.57 Å and none at 6.80 Å", "energy_meV_per_magnetic_atom": 3.7}]}, "ground_state": {"method": "r²SCAN+U", "program": "dft", "energy_above_hull_meV_per_atom": 0}, "notes_on_the_results": {"notes": ["By their coarse meshes of k-points, the list's energies can be several meV off.", "This is the lowest state found from 12 collinear starts. The list's distances and energies, per Mn, are from rougher runs with fewer k-points, on the structure relaxed from parallel spins. With the full k-points, and relaxed only where that promised a gain, the best other state of short period lies 2.7 meV per Mn higher. An order that turns over less often, as with two layers up and two down, lies closer to parallel spins, at +1.3 meV per Mn with the full k-points, but isn't counted as the best other state. The list leaves out further states, from +3.7 up."]}}